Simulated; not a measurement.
{"formula": "LaGa2Al", "space_group": "C2/m", "property": "optical response and colour of a metal", "method": {"name": "r²SCAN", "program": "dft", "known_error": "In our tests on 21 metals, its reflectance near 633 nm missed the measured one by 4 percentage points in the median, but by 19 to 28 in copper, TiN and AuAl₂, and in an earlier test by 38 in VN."}, "notes": ["The spectrum is that of independent particles, without local fields or spin–orbit coupling. The free electrons' damping isn't calculated, but taken as 0.1 eV. The transitions between bands are smeared by 0.1 eV, and their lifetimes, which would smooth peaks and dips, are left out.", "A reflectance is a flat surface's at normal incidence, and the colour is that of its mirror reflection in daylight. They and ε are means over polarisations. The film is free-standing and has that mean ε, and the sunlight is AM1.5G. The sphere is far smaller than the wavelength, and a value for a range is a mean over photon energy.", "r²SCAN misplaces the f levels of La, so the transitions from or to them are unreliable.", "The lowest plasmon is taken as the first energy at which ε₁ rises through zero with an ε₂ under 2, or under 5 if that zero is sharp. The strongest peak of energy loss can lie far higher. Over 8 eV ε₁ often grazes zero, so the plasmon can be many eV wide, and another zero could have counted. Its energy hasn't been tested against measurement."], "structure": {"cell": {"a": 11.707, "b": 4.265, "c": 7.286, "beta": 107}, "sites": [["La", "4i", 0.109, 0, 0.2947], ["Ga", "4i", 0.3955, 0, 0.3916], ["Ga", "4i", 0.4032, 0, 0.0409], ["Al", "4i", 0.1859, 0, 0.8201]], "relaxed_in": "r²SCAN", "starting_structure": "a guess, made by putting other elements into another crystal's structure, and relaxing or resizing it with learned potentials"}, "values": {"unscreened_plasma_energy_of_free_electrons_eV": 2.67, "least_unscreened_plasma_energy_over_polarisations_eV": 2.24, "polarisation_of_plasmon_and_onset": "in the direction in which the crystal conducts best", "lowest_plasmon_eV": 13.58, "interband_onset_eV": null, "reflectance_percent": {"450 nm": 56, "550 nm": 54, "633 nm": 56, "650 nm": 56}, "permittivity_at_633_nm": {"ε1": 4.1, "ε2": 27}, "interband_ε2": {"0.5 eV": 50, "0.75 eV": 35, "1 eV": 34, "1.25 eV": 31, "1.5 eV": 28, "2 eV": 26, "3 eV": 20, "5 eV": 8.9}, "colour_CIELAB": {"L*": 79, "a*": 1, "b*": -1, "C*": 1}, "sunlight_absorbed_by_an_opaque_piece_percent": 43, "daylight_through_a_10_nm_film_percent": 18, "width_of_hyperbolic_range_eV": 0.0, "absorption_of_a_small_sphere_in_water_um2_per_um3": {"400 to 700 nm": 11, "700 to 1350 nm": 4.1}, "mean_interband_ε2_from_800_to_2500_nm": 34}, "ground_state": {"method": "r²SCAN", "program": "dft", "energy_above_hull_meV_per_atom": 0, "magnetic_order": "none"}, "notes_on_the_results": {"notes": ["The free electrons' plasma energy is 2.67 eV (3.0 along b, 2.8 at 23° from c and 2.2 at 40° from a). The plasmon is given for light polarised in the direction in which the crystal conducts best. That polarisation's ε₁ first rises through zero at 0.37 eV, but with an ε₂ of 89 that is too damped to count as a plasmon. The lowest zero that is sharp, or has little loss, is the plasmon at 13.58 eV.", "For light polarised in the direction in which the crystal conducts best, the ε₂ of the transitions between bands is already over 1 at 0.3 eV, the lowest energy that is looked at, so no onset is given. A clear window, in which it stays under 1 just above the plasmon, is looked for only where the plasmon lies under 5 eV.", "At 633 nm, depending on the polarisation, the reflectance runs from 53 to 60%, a contrast of 8 points by the unrounded values.", "The absorption of a small sphere of it in water has no strong, clear peak between 0.5 and 5 eV, but rises to 59 μm² per μm³ by 5 eV. The sphere's plasmon needs ε₁ near −3.5 and a small ε₂.", "From 2.12 eV to 3.08 eV, ε₁ is negative for one polarisation and positive for another, and that is the widest of several such stretches. But to count as hyperbolic it has to be larger in size than ε₂ in both, and no such range is 0.05 eV wide. Within that stretch it comes nearest at 2.51 eV, where ε is −4.5 + 24i at 49° from c and 4.1 + 22i at 32° from a."]}, "run_times": {"this_property": ["r²SCAN single point with independent-particle optics (8 atoms, 400 k-points, 200-point k-mesh for the optics, 115 bands, k·p interpolation between the k-points): 1.8 min on 4 vCPUs (AMD EPYC)."]}}